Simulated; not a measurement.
{"formula": "Ag3CuCl8", "space_group": "C2/m", "property": "Bader charges", "method": {"name": "r²SCAN+U+rVV10 (U = 3 eV on Cu), with Bader's analysis of the density", "program": "our DFT code", "known_error": "In our tests on over 100 crystals, our DFT code's and VASP's mean charges of an element differed by 0.01 e in the median, and by about 0.3 e at most, in perchlorates, where our DFT code's match a calculation with all the electrons."}, "notes": ["Sites are numbered by element in the order of the structure's list, and are given only where an element's atoms differ by 0.05 e or more.", "A Bader charge is not an oxidation state: in a salt it's usually smaller, and in an alloy it also counts how the atoms share the space.", "Our own script averages the atoms' charges, and gives any maximum of the density on a bond between two like atoms of a non-metal or metalloid to those atoms.", "The remaining notes are on the crystal's structure and ground state.", "r²SCAN+U+rVV10 can choose the wrong magnetic order, or give one to a crystal that really has none.", "Where Cu is beyond divalent, the gap and the moments can be false: r²SCAN with a U gave both to LaCuO₃, whose films are paramagnetic metals (Wang et al., arXiv:2504.07369, 2025)."], "caution": "The crystal's structure or ground state is in some doubt; see the notes after the results.", "structure": {"cell": {"a": 13.224, "b": 6.984, "c": 6.759, "beta": 116.28}, "sites": [["Ag", "2a", 0, 0, 0], ["Ag", "4f", 0.25, 0.25, 0.5], ["Cu", "2b", 0, 0.5, 0], ["Cl", "4i", 0.2521, 0, 0.2478], ["Cl", "4i", 0.2491, 0, 0.7543], ["Cl", "8j", -0.0053, 0.2676, 0.2337]], "relaxed_in": "r²SCAN+U+rVV10 (U = 3 eV on Cu)", "starting_structure": "a calculated one from the Alexandria database"}, "values": {"mean_charges_e": {"Ag": 0.83, "Cu": 1.01, "Cl": -0.44}, "charges_of_unlike_sites_e": {"Cl1": -0.41, "Cl2": -0.42, "Cl3": -0.46}, "mean_basin_volumes_Å3": {"Ag": 17.0, "Cu": 11.3, "Cl": 27.1}}, "ground_state": {"method": "r²SCAN+U+rVV10", "program": "our DFT code", "energy_above_hull_meV_per_atom": 3, "magnetic_order": "antiferromagnetic"}, "notes_on_the_results": {"notes": ["The remaining notes are on the crystal's structure and ground state.", "In its magnetic order, a distortion shifts atoms by up to 0.01 Å, which is averaged out in the structure that is given.", "The crystal has moments on Ag, which has no U, and in our tests on such compounds the gap in r²SCAN+U+rVV10 was typically a third of HSE06's."]}, "run_times": {"this_property": ["Our DFT code, r²SCAN+U+rVV10 single point with Bader charges (24 atoms, 192 k-points, spin-polarised): 6.5 min on 16 vCPUs (Intel Xeon)."]}}